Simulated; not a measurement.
{"property": "formation energy and charge levels of a defect in a 2D semiconductor or insulator", "host": "monolayer ZrSe₂ (1T)", "formula": "ZrSe2", "defect": "As on a site of Se", "symbol": "As_Se", "series": ["Atoms on a site of Se, in monolayer ZrSe₂, with what is put in changing", "Monolayers with As on the site of an anion, with the host changing"], "method": "Plane-wave PAW DFT in our DFT code, on a free-standing monolayer that repeats only in its plane, with no symmetry and no vibrations. r²SCAN+rVV10 made 62 rough relaxations in a cell of 36 sites at one k-point, from different sites, remade bonds, random moves and net spins, and from the lowest neutral shapes among 120 relaxations in the learned potential PET-MAD and in another. r²SCAN+rVV10 relaxed the lowest few at each charge in the main cell of 108 sites at Γ, and HSE06, which has no dispersion here, relaxed the lowest few of those, and each charge's shape at the next. r²SCAN+rVV10 also tried HSE06's lowest. rev-vdW-DF2 relaxed only r²SCAN+rVV10's lowest, or failing that HSE06's. Each of these three functionals has its own lattice, which is held. Forces were brought under 0.025 eV/Å. The charges from −2 to +2 were tried. The screened hybrid is a single point on HSE06's structure. It is r²SCAN with a share of exact exchange that follows the sheet's calculated screening, from 7% at short range to 100% at long range. Spin–orbit coupling is only in the values that name it, which are single points with any moment along the normal. Each listed charge's lowest state in the main cell was tested by our DFT code's search for lower electronic states. A charged cell is corrected to a lone defect by our own form of the dielectric-slab correction (after Komsa and others, Phys. Rev. X 4, 031044), with r²SCAN+rVV10's static polarisabilities and the far atoms' potentials.", "lab_check_and_known_error": "This kind missed its lab check for levels, sites and ionisation energies, and passed it for the type of doping. The levels were measured by tunnelling in Mo and W dichalcogenides on substrates, while these sheets are free, and are themselves uncertain by 0.1 to 0.35 eV. With spin–orbit shifts added, HSE06's one-electron levels missed 21 measured depths by 0.30 eV on average (14% of the gap, against a mark of 10%), mostly by being shallower, and ordered 87% of clearly different pairs rightly. Its charge transition levels missed 12 by 0.29 eV (15%), the screened hybrid's by 0.27 (14%), and both ordered only 55% rightly. HSE06 had the measured type of doping in 24 of 26 cases, and the site, shape or spin in 10 of 14, some of them measured on thicker crystals, and two hosts' ionisation energies missed by 3% on average. Before doubtful measurements were set aside those were 25 of 29, 10 of 15 and, for three hosts, 6%. No formation energy was checked against a measurement. In r²SCAN+rVV10, and mostly in Mo and W dichalcogenides, a cell about twice as large moved formation energies and levels by 0.02 eV on average (under 1% of the mean energy or gap), though a shallow carrier's can move by 0.2. In that functional VASP repeated 49 formation energies to 0.02 eV on average (0.7% of their mean size), and 99 levels to under 0.01 eV (0.3% of the gap). In 59 cases from across this kind, a search with three times the starts found an HSE06 state that was over 0.1 eV lower (4% of a typical gap) at 10 of 195 charges, by up to 0.85 eV, though at none in a Mo or W dichalcogenide.", "definitions": "A defect counts as named while its guests stay near their sites and no other atom leaves its own by most of a bond. Other defects of the same atoms, such as swaps, weren't searched in full. Charge transition levels are thermodynamic, between the lowest shapes and spins found at each charge, and include the weakly screened energy of charging a sheet in vacuum. Of the band gaps, only the screened hybrid's and G₀W₀'s have that energy too, so a level just beyond another method's edge (a negative depth) can be inside a free sheet's gap. The screened hybrid's depths can be a few tenths of an eV too large, as its gap is mostly wider than G₀W₀'s and lacks spin–orbit coupling. A substrate or a dielectric would narrow the gap, and make donors and acceptors shallower. A carrier spreads over the cell if its mean weight on the outer half of the atoms is over 60% of that on all. A charge that is only such a carrier isn't counted, and a method that doesn't hold a charge has no value for its levels. A defect that is positive at mid-gap acts as a donor, and one that is negative as an acceptor, while a neutral one may still be a deep trap. There two charges are given where a level lies within 0.1 eV, and a neutral defect's spread carrier counts as given up. The screening length is 2π times the in-plane polarisability. One-electron levels are Kohn–Sham eigenvalues above that method's valence band, aligned by the far atoms with no charge correction. They're among the ten bands on either side of the last filled one, less those that spread over the cell. Without spin or spin–orbit coupling each holds two electrons. HSE06's solid reservoirs have r²SCAN+rVV10's cells, which are scaled to its own minimum unless they hold layers, chains or molecules. In a limit that is rich in one of the host's elements, the monolayer sets the other's, and no further compound is considered. A method in which the monolayer is unstable against its elements has no such limits. Heights count from the bent sheet, and nearest atoms are in Å from the defect's middle, with z along the normal. Moments are Hirshfeld's. A small v is a vacancy.", "notes": ["At the charge -2, r²SCAN+rVV10 didn't hold a further electron at the defect.", "In the screened hybrid the charge +2 is stable over less than 0.15 eV, which is within the method's error."], "host_values": {"lattice_constants_Å": {"HSE06": [3.792], "r²SCAN+rVV10": [3.793], "rev-vdW-DF2": [3.777]}, "bonds_in_HSE06_Å": {"Zr–Se": [2.69]}, "band_gap_eV": {"HSE06": 1.21, "screened hybrid": 1.82, "r²SCAN+rVV10": 0.84, "rev-vdW-DF2": 0.46, "r²SCAN+rVV10 with spin–orbit coupling": 0.69, "G₀W₀ from r²SCAN, on HSE06's structure": 1.74}, "valence_band_from_the_vacuum_eV": {"HSE06": -6.18, "screened hybrid": -6.5, "r²SCAN+rVV10": -5.99, "rev-vdW-DF2": -5.76, "r²SCAN+rVV10 with spin–orbit coupling": -5.83}, "static_screening_length_in_r²SCAN+rVV10_Å": 169.1, "carriers_trapped_by_the_perfect_sheet": {"about": "In the same cells and methods, the sheet with no defect was searched for a pair of holes or of electrons that traps itself, from joined atoms and broken bonds, and in HSE06 for a single carrier, from a few distortions. A positive depth means that they are lower trapped than in the band, and a negative one that the state is metastable. No barrier to trapping was calculated, and none of this was checked against a measurement.", "states": [{"carriers": "two holes", "structure_in_HSE06": "Of the host's atoms, these have drawn together: Se–Se from 3.79 to 2.39 Å. Of the host's atoms, these have drawn apart: Se–Zr from 2.69 to 3.69 Å (×2). The sheet bends by 0.3 Å across the cell.", "transition": "(+2/0)", "above_the_valence_band_eV": {"HSE06": -0.48, "screened hybrid": -0.25, "r²SCAN+rVV10": -0.73}}]}, "formation_energy_eV_per_formula_unit": {"HSE06": -4.71, "r²SCAN+rVV10": -4.49, "rev-vdW-DF2": -3.9}}, "formation_energy_when_neutral_eV": {"caution": "Some of these results are doubtful; see the notes after them.", "from solid As (R-3m) and solid Se (P3_121)": {"HSE06": 2.54, "r²SCAN+rVV10": 2.34, "rev-vdW-DF2": 1.96}, "on the two limits": "They are lower bounds, since a guest's own compounds with the host's elements may form first, which can raise them by several eV.", "Zr-rich, with As from solid As (R-3m)": {"HSE06": 0.19, "r²SCAN+rVV10": 0.1, "rev-vdW-DF2": 0.01}, "Se-rich, with As from solid As (R-3m)": {"HSE06": 2.54, "r²SCAN+rVV10": 2.34, "rev-vdW-DF2": 1.96}, "notes_on_the_results": {"caution": ["A carrier spreads over the cell, so this value depends on the cell's size. In r²SCAN+rVV10 it moves by +0.21 eV from Γ to the zone's boundary."]}}, "charge_with_the_Fermi_level_at_mid_gap": {"HSE06": "-1", "screened hybrid": "-1", "r²SCAN+rVV10": "-1", "rev-vdW-DF2": "-1"}, "charges_stable_within_the_gap": {"HSE06": [1, -1], "screened hybrid": [2, 1, 0, -1]}, "charge_transition_levels": [{"transition": "(+2/+1)", "caution": "Some of these results are doubtful; see the notes after them.", "from_the_vacuum_eV": {"HSE06": -6.32, "screened hybrid": -6.35, "r²SCAN+rVV10": -6.3, "rev-vdW-DF2": -6.17, "r²SCAN+rVV10 with spin–orbit coupling": -6.28}, "above_the_valence_band_eV": {"HSE06": -0.14, "screened hybrid": 0.14, "r²SCAN+rVV10": -0.31, "rev-vdW-DF2": -0.41, "r²SCAN+rVV10 with spin–orbit coupling": -0.45}, "below_the_conduction_band_eV": {"HSE06": 1.35, "screened hybrid": 1.68, "r²SCAN+rVV10": 1.15, "rev-vdW-DF2": 0.87, "r²SCAN+rVV10 with spin–orbit coupling": 1.13}, "notes_on_the_results": {"caution": ["The defect overlaps its images, so this value depends on the cell's size. In r²SCAN+rVV10 it moves by -0.13 eV from Γ to the zone's boundary."]}}, {"transition": "(+1/0)", "caution": "Some of these results are doubtful; see the notes after them.", "from_the_vacuum_eV": {"HSE06": -5.74, "screened hybrid": -5.96, "r²SCAN+rVV10": -6.09, "rev-vdW-DF2": -6.15, "r²SCAN+rVV10 with spin–orbit coupling": -6.22}, "above_the_valence_band_eV": {"HSE06": 0.44, "screened hybrid": 0.54, "r²SCAN+rVV10": -0.1, "rev-vdW-DF2": -0.39, "r²SCAN+rVV10 with spin–orbit coupling": -0.39}, "below_the_conduction_band_eV": {"HSE06": 0.77, "screened hybrid": 1.29, "r²SCAN+rVV10": 0.94, "rev-vdW-DF2": 0.85, "r²SCAN+rVV10 with spin–orbit coupling": 1.08}, "notes_on_the_results": {"caution": ["A carrier spreads over the cell at one of the two charges, so this value depends on the cell's size. In r²SCAN+rVV10 it moves by +0.10 eV from Γ to the zone's boundary. In HSE06 the charge 0 is never the lowest (negative U)."]}}, {"transition": "(0/-1)", "caution": "Some of these results are doubtful; see the notes after them.", "from_the_vacuum_eV": {"HSE06": -5.95, "screened hybrid": -5.96, "r²SCAN+rVV10": -5.8, "rev-vdW-DF2": -5.58, "r²SCAN+rVV10 with spin–orbit coupling": -5.66}, "above_the_valence_band_eV": {"HSE06": 0.23, "screened hybrid": 0.54, "r²SCAN+rVV10": 0.19, "rev-vdW-DF2": 0.18, "r²SCAN+rVV10 with spin–orbit coupling": 0.18}, "below_the_conduction_band_eV": {"HSE06": 0.98, "screened hybrid": 1.28, "r²SCAN+rVV10": 0.65, "rev-vdW-DF2": 0.28, "r²SCAN+rVV10 with spin–orbit coupling": 0.51}, "notes_on_the_results": {"caution": ["A carrier spreads over the cell, so this is a shallow, band-like level whose depth is mostly set by the cell's size, above all in the screened hybrid. In r²SCAN+rVV10 it moves by -0.20 eV from Γ to the zone's boundary. In HSE06 the charge 0 is never the lowest (negative U)."]}}, {"transition": "(+1/-1)", "from_the_vacuum_eV": {"HSE06": -5.84, "screened hybrid": -5.96, "r²SCAN+rVV10": -5.94, "rev-vdW-DF2": -5.87, "r²SCAN+rVV10 with spin–orbit coupling": -5.94}, "above_the_valence_band_eV": {"HSE06": 0.33, "screened hybrid": 0.54, "r²SCAN+rVV10": 0.04, "rev-vdW-DF2": -0.11, "r²SCAN+rVV10 with spin–orbit coupling": -0.1}, "below_the_conduction_band_eV": {"HSE06": 0.87, "screened hybrid": 1.29, "r²SCAN+rVV10": 0.8, "rev-vdW-DF2": 0.56, "r²SCAN+rVV10 with spin–orbit coupling": 0.79}}], "agreement_of_the_methods": "HSE06, r²SCAN+rVV10 and rev-vdW-DF2 agree on the sign of the formation energy from the elements, and span 0.58 eV, or 23% of the largest. HSE06, screened hybrid, r²SCAN+rVV10 and rev-vdW-DF2 agree on its charge at mid-gap. From the vacuum, the 4 functionals' (+2/+1) levels span 0.18 eV, or 15% of HSE06's gap. From the vacuum, the 4 functionals' (+1/0) levels span 0.41 eV, or 34% of HSE06's gap. From the vacuum, the 4 functionals' (0/-1) levels span 0.38 eV, or 31% of HSE06's gap. From the vacuum, the 4 functionals' (+1/-1) levels span 0.12 eV, or 10% of HSE06's gap.", "states": [{"charge": 2, "method": "HSE06", "net_spin_μB": 1, "structure": "One As lies 0.66 Å inwards and 0.49 Å sideways from a site of Se, with 1 Se at 2.49 Å and 3 Zr at 2.68 (×2) and 3.08 Å.", "largest_moments_μB": ["As 0.48", "Se 0.08", "Se 0.07", "Zr 0.06", "Se 0.05"], "Bader_charges_e": ["As -0.36"], "one_electron_levels_in_the_gap_eV": {"HSE06": ["0.75: down, empty, 42% on Se, 36% on As, 22% on Zr"], "r²SCAN+rVV10 with spin–orbit coupling": ["0.19: empty"]}, "charge_correction_eV": 1.64, "nearest_atoms": ["As 0.00 0.00 0.85", "Se 1.21 -0.72 -1.20", "Zr -0.66 -2.41 -0.12", "Zr 1.73 1.76 -0.18", "Zr -2.46 1.41 -0.35", "Se 3.34 0.38 1.53", "Se 1.35 -3.11 1.55", "Se -2.34 -0.95 -1.65", "Se -0.37 2.49 -1.69", "Se -4.09 0.25 1.40", "Se -2.26 3.42 1.39", "Se 1.49 3.66 1.49", "Se -2.44 -3.14 1.53", "Zr 3.40 -1.98 0.16"], "next_states_found": [{"higher_by_eV": {"HSE06": 0.54}, "net_spin_μB": 3, "structure": "One As lies 0.11 Å inwards from a site of Se, with 3 Zr at 2.87 Å. The sheet bends by 0.3 Å across the cell."}]}, {"charge": 1, "method": "HSE06", "net_spin_μB": 0, "structure": "One As lies 0.52 Å inwards and 0.36 Å sideways from a site of Se, with 1 Se at 2.54 Å and 3 Zr at 2.66 (×2) and 2.86 Å. The sheet bends by 0.2 Å across the cell.", "Bader_charges_e": ["As -0.65"], "one_electron_levels_in_the_gap_eV": {"HSE06": [], "r²SCAN+rVV10 with spin–orbit coupling": []}, "charge_correction_eV": 0.42, "nearest_atoms": ["As 0.00 0.00 1.08", "Se 1.29 -0.74 -0.98", "Zr -0.57 -2.38 0.06", "Zr 1.78 1.69 0.06", "Zr -2.17 1.25 -0.31", "Se 1.49 -3.22 1.69", "Se 3.53 0.32 1.69", "Se -2.16 3.35 1.40", "Se -3.98 0.19 1.40", "Se -0.17 2.48 -1.65", "Se -2.24 -1.09 -1.66", "Se 1.57 3.67 1.63", "Se -2.40 -3.20 1.63", "Zr 3.50 -2.02 0.33"], "next_states_found": [{"higher_by_eV": {"HSE06": 0.15}, "net_spin_μB": 0, "structure": "One As lies 0.06 Å outwards and 0.41 Å sideways from a site of Se, with 1 Se at 2.44 Å and 3 Zr at 2.79 (×2) and 2.95 Å. Of the host's atoms, these have drawn apart: Se–Zr from 2.69 to 3.90 Å. The sheet bends by 0.3 Å across the cell."}, {"higher_by_eV": {"HSE06": 0.41}, "net_spin_μB": 2, "structure": "One As lies 0.14 Å outwards from a site of Se, with 3 Zr at 2.88 Å. The sheet bends by 0.2 Å across the cell."}]}, {"charge": 0, "method": "HSE06", "net_spin_μB": 1, "structure": "One As lies on a site of Se, with 3 Zr at 2.63 Å.", "largest_moments_μB": ["As 0.08"], "Bader_charges_e": ["As -1.10"], "holes_spread_over_the_cell": 1, "one_electron_levels_in_the_gap_eV": {"HSE06": [], "r²SCAN+rVV10 with spin–orbit coupling": []}, "nearest_atoms": ["As 0.00 0.00 1.64", "Zr 0.00 -2.13 0.10", "Zr -1.84 1.05 0.09", "Zr 1.84 1.05 0.08", "Se -1.91 -1.12 -1.52", "Se 1.90 -1.12 -1.52", "Se -0.01 2.18 -1.53", "Se -1.90 3.30 1.60", "Se 1.90 3.30 1.60", "Se 1.91 -3.30 1.61", "Se -1.92 -3.31 1.61", "Se 3.82 -0.01 1.60", "Se -3.83 -0.01 1.60"], "next_states_found": [{"higher_by_eV": {"HSE06": 0.57}, "net_spin_μB": 1, "structure": "One As lies 0.51 Å inwards and 0.35 Å sideways from a site of Se, with 1 Se at 2.54 Å and 3 Zr at 2.66 (×2) and 2.86 Å. The sheet bends by 0.2 Å across the cell."}]}, {"charge": -1, "method": "HSE06", "net_spin_μB": 0, "structure": "One As lies 0.05 Å outwards from a site of Se, with 3 Zr at 2.61 Å.", "Bader_charges_e": ["As -1.16"], "one_electron_levels_in_the_gap_eV": {"HSE06": [], "r²SCAN+rVV10 with spin–orbit coupling": []}, "charge_correction_eV": 0.41, "nearest_atoms": ["As 0.00 0.00 1.67", "Zr 0.00 -2.11 0.13", "Zr 1.83 1.06 0.13", "Zr -1.83 1.06 0.13", "Se 0.00 2.19 -1.49", "Se -1.90 -1.10 -1.49", "Se 1.90 -1.10 -1.49", "Se -1.91 3.32 1.62", "Se 1.91 3.32 1.62", "Se 3.83 -0.01 1.62", "Se -1.92 -3.32 1.62", "Se -3.83 -0.01 1.62", "Se 1.92 -3.32 1.62"]}], "lowest_neutral_shapes_of_the_search": [{"method": "r²SCAN+rVV10, roughly, in the small cell", "above_the_lowest_eV": 0.0, "net_spin_μB": 1, "structure": "One As lies 0.10 Å inwards from a site of Se, with 3 Zr at 2.68 Å."}, {"method": "r²SCAN+rVV10, roughly, in the small cell", "above_the_lowest_eV": 0.92, "net_spin_μB": 1, "structure": "One As lies 0.53 Å inwards and 0.37 Å sideways from a site of Se, with 1 Se at 2.57 Å and 3 Zr at 2.66 (×2) and 2.85 Å."}], "run_times": ["r²SCAN+rVV10 single point in our DFT code (36 atoms): 15 s on 4 vCPUs (AMD EPYC).", "r²SCAN+rVV10 rough relaxations of the search, up to eight in turn, in our DFT code, 16 runs (36 atoms): 67 to 1,544 s each on 4 vCPUs (AMD EPYC, Intel Xeon).", "relaxations with a learned potential, and not DFT (36 atoms): 8 s on one shared H100.", "relaxations with the learned potential PET-MAD, and not DFT (36 atoms): 53 s on 16 vCPUs (Intel Xeon).", "r²SCAN+rVV10 single point in our DFT code, 6 runs (108 atoms): 42 to 358 s each on 16 vCPUs (AMD EPYC, Intel Xeon).", "r²SCAN+rVV10 relaxation in our DFT code, 10 runs (108 atoms): 119 to 905 s each on 16 vCPUs (AMD EPYC, Intel Xeon).", "HSE06 single point in our DFT code (108 atoms): 16 s on one H200.", "HSE06 relaxation in our DFT code, 11 runs (108 atoms): 19 to 50 s each on one H100.", "HSE06 search for a lower electronic state in our DFT code, 4 runs (108 atoms): 37 to 67 s each on one H100.", "r²SCAN+rVV10 search for a lower electronic state in our DFT code, 5 runs (108 atoms): 270 to 961 s each on 16 vCPUs (AMD EPYC, Intel Xeon).", "screened hybrid single point in our DFT code (108 atoms): 32 s on one H200.", "screened hybrid single point with a search for a lower electronic state in our DFT code, 4 runs (108 atoms): 51 to 184 s each on one H100.", "rev-vdW-DF2 single point in our DFT code (108 atoms): 57 s on 16 vCPUs (AMD EPYC).", "rev-vdW-DF2 relaxation with a search for a lower electronic state in our DFT code, 4 runs (108 atoms): 116 to 522 s each on 16 vCPUs (AMD EPYC, Intel Xeon).", "r²SCAN+rVV10 spin–orbit single point in our DFT code (108 atoms): 15 s on one H200.", "r²SCAN+rVV10 spin–orbit single point with a search for a lower electronic state in our DFT code, 4 runs (108 atoms): 23 to 73 s each on one H100."]}